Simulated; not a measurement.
{"formula": "KH3Se2O6", "space_group": "Pbcn", "property": "relaxed structure and ground state", "method": {"name": "PBEsol", "program": "VASP 6.6.1", "in_general": "The crystal is relaxed with density functional theory in VASP, a plane-wave PAW code, using PBEsol, a GGA functional, with spin. DFT starts from a learned potential's guess (PET-MAD or PET-OMat) where that lies near the starting structure, and from the starting structure too where the guess goes far. A few collinear magnetic orders are tried wherever a moment survives, and the relaxation keeps the starting symmetry unless such an order lowers it. All this is at 0 K, for perfectly ordered crystals, without zero-point energy, spin–orbit coupling, a Hubbard U or long-range dispersion forces. VASP gives the energies, forces and stresses, and our own optimiser moves the atoms and the cell, with the stress corrected for the finite cutoff.", "caveats": ["In the real crystal, the H of each of the shortest hydrogen bonds lies in one of two places at random. Here it lies midway between them."]}, "values": {"volume_Å3_per_atom": 13.2, "density_g_per_cm3": 3.1, "formation_energy_eV_per_atom": -1.126, "band_gap_eV": 4.55, "least_direct_gap_eV": 4.55, "magnetic_order": "none"}, "structure": {"cell": {"a": 15.985, "b": 6.261, "c": 6.331}, "sites": [["K", "4c", 0, 0.1908, 0.25], ["H", "4c", 0, 0.623, 0.25], ["H", "8d", 0.1694, 0.0547, 0.5296], ["Se", "8d", 0.1512, 0.3084, 0.7938], ["O", "8d", 0.0644, 0.3887, 0.6481], ["O", "8d", 0.11, 0.1044, 0.9337], ["O", "8d", 0.2074, 0.175, 0.5933]], "relaxed_in": "PBEsol", "starting_structure": "a calculated one from the Materials Project", "before_relaxation": {"space_group": "Pbcn", "cell": {"a": 16.252, "b": 6.403, "c": 6.478}, "sites": [["K", "4c", 0, 0.1886, 0.25], ["H", "4c", 0, 0.6233, 0.25], ["H", "8d", 0.172, 0.0585, 0.531], ["Se", "8d", 0.1502, 0.308, 0.7908], ["O", "8d", 0.0634, 0.3866, 0.6491], ["O", "8d", 0.1112, 0.1091, 0.9328], ["O", "8d", 0.2069, 0.1785, 0.5914]]}}, "notes_on_the_results": {"notes": ["Relaxed KH₃Se₂O₆: space group Pbcn, 48 atoms in the primitive cell, 13.20 Å³ per atom, 3.10 g/cm³", "Neighbours: K has 8 O at 2.72 to 2.99 Å. H1 has 2 O at 1.22 Å (173° apart). H2 has 1 O at 1.05 Å, and faces 1 O at 1.50 Å (O–H···O 175°). Se has 3 O (1 at 1.69, 1 at 1.74 and 1 at 1.77 Å) [SeO₃ trigonal pyramid]. O1 has 1 H at 1.22 Å, 1 Se at 1.74 Å and 2 K at 2.90 and 2.99 Å. O2 has 1 H at 1.50 Å on another atom, 1 Se at 1.69 Å and 2 K at 2.72 and 2.80 Å. O3 has 1 H at 1.05 Å and 1 Se at 1.77 Å. The shortest K–K distance is 3.97 Å.", "The strongest bonds, judged by their lengths, form layers, and the shortest contact between those is Se–O at 2.95 Å.", "Formation energy: −1.126 eV per atom, from bcc K (space group Im-3m), H₂ molecules, trigonal Se (space group P3_121) and O₂ molecules.", "Magnetism: no moments survive from a start with parallel spins.", "Band gap (PBEsol): 4.55 eV, direct, at Γ."]}, "run_times": {"this_calculation": ["The learned potential PET-MAD, first guess at the structure, which DFT may not use (48 atoms): 16 s on 4 vCPUs (AMD EPYC).", "VASP, PBEsol single point (48 atoms, 8 k-points, spin-polarised, light settings): 3.4 min on 32 vCPUs (AMD EPYC).", "The learned potential PET-OMat, finite-difference Hessian to precondition DFT's relaxation, 2 runs (48 atoms): 13 to 15 s each on 4 vCPUs (AMD EPYC).", "VASP, PBEsol relaxation, 2 runs (48 atoms): 15 min (8 k-points, 7 steps) and 17 min (32 k-points, 3 steps) on 32 vCPUs (Intel Xeon).", "VASP, PBEsol single point with band energies (48 atoms, 18 k-points, bands at 48 k-points): 7.7 min on 32 vCPUs (AMD EPYC).", "Together these used 23 vCPU-hours."]}}